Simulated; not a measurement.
{"formula": "LiPO2F2", "space_group": "C2/c", "property": "band gap", "method": {"name": "HSE06, without phonons or spin–orbit coupling, but for the values that name the coupling", "program": "dft"}, "notes": ["HSE06's band edges were sought on its k-mesh, at points where the ground state's bands lie at or near their edges, and where its own levels pointed to a narrower gap. So a place that symmetry doesn't fix is usually taken from those bands, and is only rough.", "Coordinates of k are in the reciprocal axes of the conventional cell."], "structure": {"cell": {"a": 9.255, "b": 19.455, "c": 8.141, "beta": 106.77}, "sites": [["Li", "8f", 0.068, 0.0625, 0.02], ["Li", "8f", 0.1849, 0.1876, -0.0111], ["P", "4e", 0, 0.1878, 0.25], ["P", "4e", 0, 0.6889, 0.25], ["P", "8f", 0.2431, 0.0632, 0.7524], ["O", "8f", 0.0609, 0.1499, 0.1264], ["O", "8f", 0.1272, 0.0265, 0.6161], ["O", "8f", 0.1229, 0.2733, 0.8747], ["O", "8f", 0.1956, 0.0999, 0.888], ["F", "8f", 0.0716, 0.3625, 0.6513], ["F", "8f", 0.121, 0.2392, 0.35], ["F", "8f", 0.1284, 0.4873, 0.163], ["F", "8f", 0.171, 0.3863, 0.332]], "relaxed_in": "r²SCAN", "starting_structure": "a calculated one from the Materials Cloud three-dimensional crystals database, as copied in the data set Massive Atomic Diversity"}, "values": {"band_gap_eV": 7.85, "gap_type": "indirect", "valence_top_at": "near k = (0.22, 0.08, 0.2)", "conduction_bottom_at": "Γ", "least_direct_gap_eV": 7.89, "least_direct_gap_at": "Γ", "band_gap_with_spin_orbit_eV": 7.85}, "ground_state": {"method": "r²SCAN", "program": "dft", "energy_above_hull_meV_per_atom": 0, "band_gap_eV": 6.7, "magnetic_order": "none"}, "notes_on_the_results": {"notes": ["At their nearest, the two edges' k-points lie 0.25 Å⁻¹ apart.", "Spin–orbit coupling doesn't change the gap in r²SCAN on this structure, and so is taken not to change HSE06's."], "on_the_method": {"known_error": "In our tests on 19 crystals other than halides to which it gave over 6 eV, HSE06 missed the measured gap, mostly an edge of absorption, by 0.65 eV on average, and was usually too narrow."}}, "run_times": {"this_property": ["HSE06 single point with band energies (48 atoms, 12 k-points, bands at 4 k-points): 35 s on 32 vCPUs (AMD EPYC).", "r²SCAN+SOC single point with band energies (48 atoms, 20 k-points, with a search for the band edges over many further k-points): 52 s on 16 vCPUs (AMD EPYC).", "Together these used 33 vCPU-minutes.", "Of these, the runs added for a study of the band edges with spin–orbit coupling (methods run: r²SCAN+SOC) used 14 vCPU-minutes.", "A calculation may also rest on runs that weren't added for it."]}}